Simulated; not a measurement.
{"formula": "GdBi4O8", "space_group": "Cm", "property": "dielectric response", "method": {"name": "PBEsol perturbation theory, at 0 K", "program": "dft", "known_error": "In our tests of PBEsol on magnetic insulators, nearly all with a U, the electronic permittivity was typically 17% above the measured one (17 crystals, whose mean errors ran from 5 to 40%), and the static one typically 15% off, mostly too high, and at worst by about 43% (19, many measured at room temperature)."}, "notes": ["HSE06, or a U, can also open a gap in a crystal that is really a metal, and an insulator's response then doesn't apply to it.", "The remaining notes are on the crystal's structure and ground state.", "The ground state's two gaps alone don't show whether spin–orbit coupling has inverted the bands.", "Without a U, r²SCAN can turn an insulating oxide or halide with moments into a metal.", "r²SCAN can choose the wrong magnetic order in a metal."], "caution": "Some of these results are doubtful; see the notes after them.", "structure": {"cell": {"a": 13.499, "b": 3.713, "c": 9.882, "beta": 120.76}, "sites": [["Gd", "2a", 0, 0, 0], ["Bi", "2a", 0.1596, 0, 0.745], ["Bi", "2a", 0.3866, 0, 0.6293], ["Bi", "2a", 0.5451, 0, 0.359], ["Bi", "2a", 0.7721, 0, 0.1842], ["O", "2a", 0.1568, 0, 0.5128], ["O", "2a", 0.1887, 0, 0.0297], ["O", "2a", 0.3491, 0, 0.3372], ["O", "2a", 0.3925, 0, 0.8593], ["O", "2a", 0.5654, 0, 0.6393], ["O", "2a", 0.6041, 0, 0.1789], ["O", "2a", 0.9311, 0, 0.1724], ["O", "2a", 0.9808, 0, 0.7396]], "relaxed_in": "r²SCAN", "starting_structure": "a calculated one from the Materials Project"}, "values": {"static_permittivity": null, "electronic_permittivity": null, "ionic_permittivity": null, "refractive_index": null, "principal_refractive_indices": null, "birefringence": null, "reflectance_below_the_gap": null, "electronic_polarisability_Å3_per_formula_unit": null, "static_permittivity_tensor": null, "electronic_permittivity_tensor": null, "born_charges_e": null, "infrared_active_frequencies_cm-1": null, "permittivity_that_each_adds": null, "other_optical_frequencies_cm-1": null, "highest_polar_longitudinal_frequency_cm-1": null}, "ground_state": {"method": "r²SCAN", "program": "dft", "energy_above_hull_meV_per_atom": 111, "magnetic_order": "antiferromagnetic", "kind_of_order_is_decided_in_this_method": false}, "notes_on_the_results": {"notes": ["No permittivity is given. In r²SCAN the gap is under 0.3 eV, so the crystal was relaxed again in PBEsol. These results are for that crystal, and the structure that is given is the one from which it began. The new cell is 2.0% smaller. In PBEsol the crystal has no gap, so it screens a steady field completely.", "The crystal has no gap in r²SCAN, and a separate run found one of 0.59 eV in HSE06. Spin–orbit coupling, which is left out, may narrow or close this gap. In our tests on 266 insulators with bismuth, it took 0.45 eV off the gap in the median, and up to 1.7.", "The remaining notes are on the crystal's structure and ground state.", "The magnetic order is undecided, since the lowest states are too close to rank with confidence."]}, "run_times": {"this_property": ["PBEsol single point, 2 runs (26 atoms, spin-polarised): 9 s (30 k-points) and 2.3 min (245 k-points) on 16 vCPUs.", "PBEsol relaxation, 2 runs (26 atoms, spin-polarised): 40 s (112 k-points, 5 steps) and 1.8 min (48 k-points, 8 steps) on 16 vCPUs.", "PBEsol single point with band energies, 3 runs (26 atoms, 245 k-points, spin-polarised): from 57 s (bands at 44 k-points) to 6.6 min (bands at 314 k-points) on 16 vCPUs, summing to 9.9 min.", "Together these used 3.9 vCPU-hours."]}}